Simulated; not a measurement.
{"formula": "RbHg2F8", "space_group": "C2/m", "property": "magnetic ground state among collinear orders", "method": {"name": "r²SCAN+rVV10", "program": "dft", "known_error": "On oxides and halides that come out as metals without a U in our tests, it told rightly whether a magnet has a net moment or is an antiferromagnet in 25 of 44, and gave moments to 32 of 38 that have no magnetic order. Its competing phases and elements may have used any of our builds. Put on one zero, their energies agreed within 0.13 meV per atom in nine of ten, but about one magnetic run in fifty ended in another state."}, "notes": ["The moments are spins alone, and a site's is that within a sphere whose radius is about 0.4 of its atom's shortest bond.", "A label such as F1 counts that element's sites, in the structure's order.", "The values with spin–orbit coupling rest on a further run, with no atom moved and the spins started along c. All the others leave it out.", "The polarisation is averaged over about 0.1 eV.", "Without a U, r²SCAN+rVV10 can turn an insulating oxide or halide with moments into a metal.", "r²SCAN+rVV10 can give a metal moments that are too large, or that the real one lacks, and can choose the wrong order."], "caution": "Some of these results are doubtful; see the notes after them.", "structure": {"cell": {"a": 10.035, "b": 8.284, "c": 5.016, "beta": 102.4}, "sites": [["Rb", "2a", 0, 0, 0], ["Hg", "4i", 0.3626, 0, 0.7012], ["F", "4i", 0.1612, 0, 0.6228], ["F", "4i", 0.4309, 0, 0.2256], ["F", "8j", 0.1342, 0.2636, 0.2827]], "relaxed_in": "r²SCAN+rVV10", "starting_structure": "a calculated one from the Alexandria database"}, "values": {"magnetic_order": "ferromagnetic", "kind_of_order_is_decided_in_this_method": false, "net_moment_μB_per_formula_unit": 1.0, "magnetisation_T": 0.057, "site_moments_μB": {"Hg": 0.17, "F1": 0.1, "F2": 0.07, "F3": 0.08}, "spin_polarisation_at_fermi_level_percent": 100, "whole_band_gap_of_the_insulating_spin_eV": 1.75, "with_spin_orbit": {"sizes_of_spin_moments_μB": {"Hg": 0.17}, "net_spin_moment_μB_per_formula_unit": 0.99}, "without_it_on_the_same_k_points": {"sizes_of_spin_moments_μB": {"Hg": 0.17}, "net_spin_moment_μB_per_formula_unit": 1.0}, "list_of_orders": [{"order": "parallel spins", "energy_meV_per_magnetic_atom": 0}, {"order": "spins opposed in all of the Hg–Hg pairs at 3.61 Å, none at 3.75 Å and none at 4.94 Å", "energy_meV_per_magnetic_atom": 1.7}, {"order": "spins opposed in all of the Hg–Hg pairs at 3.61 Å, all at 3.75 Å and half at 4.94 Å", "energy_meV_per_magnetic_atom": 2.3}, {"order": "spins opposed in none of the Hg–Hg pairs at 3.61 Å, none at 3.75 Å and all at 4.94 Å", "energy_meV_per_magnetic_atom": 2.6}]}, "ground_state": {"method": "r²SCAN+rVV10", "program": "dft", "energy_above_hull_meV_per_atom": 69}, "notes_on_the_results": {"notes": ["By their coarse meshes of k-points, the list's energies can be several meV off.", "The crystal's strongest bonds, judged by their lengths, formed layers before its relaxation, and now form a three-dimensional network.", "The crystal lies 69 meV per atom above another structure of this formula, one built by analogy with a form of RbCe₂F₈, in space group P-1.", "The magnetic order is undecided, since the lowest states are too close to rank with confidence. One of them has opposed spins and no net moment, and the values are for another.", "This is the lowest state found from 18 collinear starts. The list's distances and energies, per Hg, are from rougher runs with fewer k-points, on the structure relaxed from parallel spins. With the full k-points, and relaxed only where that promised a gain, the best other state lies 1.7 meV per Hg higher. The list leaves out further states, from +2.9 up.", "The ground state's Fermi level lies about 0.2 eV above a gap of about 1.2 eV, with 1 electron between them for every 11 atoms. It is a half-metal, with its gap in the minority spin."]}}